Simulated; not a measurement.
{"formula": "ScIr2", "space_group": "Fd-3m", "property": "relaxed structure and ground state", "method": {"name": "r²SCAN0", "program": "dft", "in_general": "The crystal is relaxed with density functional theory in a plane-wave PAW code, using r²SCAN0, a hybrid of r²SCAN with a quarter of exact exchange, with spin. DFT starts from a learned potential's guess (PET-MAD or PET-OMat) where that lies near the starting structure, and from the starting structure too where the guess goes far. A few collinear magnetic orders are tried wherever a moment survives, and the relaxation keeps the starting symmetry unless such an order lowers it. All this is at 0 K, for perfectly ordered crystals, without zero-point energy, spin–orbit coupling, a Hubbard U or long-range dispersion forces. Here r²SCAN relaxes each crystal first and searches its magnetic orders. r²SCAN0 then relaxes it again on a coarser k-mesh, and its energy is corrected to the usual mesh by the change that r²SCAN shows between the two. In HSE06, where we tested it, that leaves an error of about 2 meV per atom in an insulator, and up to 20 in a metal. Where both functionals give a crystal no moments and a gap of over 0.15 eV, and r²SCAN shows that the coarser mesh displaces its structure, that is corrected in the same way."}, "notes": ["r²SCAN0 began from r²SCAN's result, and ran on a coarser k-mesh. Its energy is corrected to the usual mesh by the change that r²SCAN shows between the two, which in a metal leaves it uncertain by 5 to 20 meV per atom."], "values": {"volume_Å3_per_atom": 16.32, "density_g_per_cm3": 14.56, "formation_energy_eV_per_atom": -0.881, "band_gap_eV": 0.0, "magnetic_order": "none"}, "structure": {"origin_choice": 2, "cell": {"a": 7.317}, "sites": [["Sc", "8a", 0.125, 0.125, 0.125], ["Ir", "16d", 0.5, 0.5, 0.5]], "relaxed_in": "r²SCAN0", "starting_structure": "a measured one from the Crystallography Open Database", "before_relaxation": {"space_group": "Fd-3m", "origin_choice": 2, "cell": {"a": 7.348}, "sites": [["Sc", "8a", 0.125, 0.125, 0.125], ["Ir", "16d", 0.5, 0.5, 0.5]]}}, "measured": ["Measured at an unlisted temperature: a = 7.348 Å (Compton and Matthias, Acta Crystallographica 12, 651, 1959; COD 2310175). The relaxed volume is 1.3% smaller."], "notes_on_the_results": {"notes": ["Relaxed ScIr₂: space group Fd-3m, 6 atoms in the primitive cell, 16.32 Å³ per atom, 14.56 g/cm³", "Neighbours: Sc has 12 Ir at 3.03 Å and 4 Sc at 3.17 Å. Ir has 6 Ir at 2.59 Å and 6 Sc at 3.03 Å [icosahedron].", "Formation energy: −0.881 eV per atom, from hcp Sc (space group P6_3/mmc, ferromagnetic in the lowest state that our search found in r²SCAN0, unlike the real metal) and fcc Ir (space group Fm-3m).", "Magnetism: no moments. No lower state with moments came from a search in r²SCAN, or from a start with high spins in r²SCAN0.", "r²SCAN had relaxed the crystal to 16.60 Å³ per atom.", "Band gap (r²SCAN0): none, so it is a metal."]}, "run_times": {"this_calculation": ["r²SCAN single point, 7 runs (6 atoms): from 3 s (7×7×7 k-mesh, light settings) to 6 s (1,024 k-points) on 4 vCPUs, summing to 29 s.", "r²SCAN relaxation (6 atoms, 7×7×7 k-mesh, 4 steps): 5 s on 4 vCPUs (AMD EPYC).", "r²SCAN0 single point, 3 runs (6 atoms, 5×5×5 k-mesh): from 18 s to 1.8 min (spin-polarised) on 16 vCPUs, summing to 2.6 min.", "r²SCAN0 relaxation (6 atoms, 5×5×5 k-mesh, 5 steps): 61 s on 16 vCPUs (Intel Xeon).", "Together these used 60 vCPU-minutes."]}}